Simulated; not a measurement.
{"formula": "CoNi5", "space_group": "Cmmm", "property": "plasma frequency and Fermi velocity", "method": {"name": "r²SCAN", "program": "The DFT code and BoltzTraP2 26.3.1", "known_error": "In our tests on 28 metals, its plasma frequencies missed the measured ones by 13% in the median and were mostly too high, most of all in the magnets Fe and FeSn, at 1.7 and 2.6 times the measured."}, "notes": ["BoltzTraP2 interpolated the bands from 516 irreducible k-points. The sums over the Fermi surface are at 300 K, without spin–orbit coupling. The plasma frequency is Drude's, unscreened. All electrons are taken to have one mean free path λ, which isn't calculated. Correlations that make electrons heavier are left out.", "These are the figures of the magnetic order that is given, and can change much with that order.", "The remaining notes are on the crystal's structure and ground state.", "r²SCAN puts the magnetic metals Cr, Fe and Co too low in energy beside many of their compounds, so one that has been made can seem unstable, most of all where that element is among its competing phases.", "r²SCAN can give a metal moments that are too large, or that the real one lacks, and can choose the wrong order."], "structure": {"cell": {"a": 3.487, "b": 10.456, "c": 3.474}, "sites": [["Co", "2a", 0, 0, 0], ["Ni", "2c", 0.5, 0, 0.5], ["Ni", "4i", 0, 0.3353, 0], ["Ni", "4j", 0, 0.1668, 0.5]], "relaxed_in": "r²SCAN", "starting_structure": "a calculated one from the Alexandria database"}, "values": {"plasma_frequency_eV": 6.63, "rms_fermi_velocity_1e5_m_per_s": 4.38, "resistivity_times_mean_free_path_1e-16_ohm_m2": 6.83, "lowest_plasma_frequency_eV": 6.52, "highest_plasma_frequency_eV": 6.75, "resistivity_times_mean_free_path_along_best_axis_1e-16_ohm_m2": 6.0, "resistivity_times_mean_free_path_along_worst_axis_1e-16_ohm_m2": 8.11, "spin_polarisation_of_current_percent": 58}, "ground_state": {"method": "r²SCAN", "program": "dft", "energy_above_hull_meV_per_atom": 11, "magnetic_order": "ferromagnetic"}, "notes_on_the_results": {"notes": ["The plasma frequency is 6.75 eV along c, 6.62 along a and 6.52 along b, with a root mean square of 6.63.", "The resistivity times λ is 6.00 × 10⁻¹⁶ Ω m² along c, 6.69 along a and 8.11 along b, with a harmonic mean of 6.83.", "The mean plasma frequency is 5.90 eV for the majority spin and 3.04 eV for the minority spin, which add in squares. In these sums the two spins have 0.13 and 0.79 states per eV and atom, with root-mean-square velocities of 10.3 and 2.17 × 10⁵ m/s. With one relaxation time, the current's spin polarisation is 58%, in favour of the majority spin."]}, "run_times": {"this_property": ["r²SCAN single point with band energies, 3 runs (6 atoms, 1,344 k-points, spin-polarised): from 20 s (bands at 216 k-points) to 24 s (bands at 516 k-points) on 16 vCPUs (AMD EPYC), summing to 67 s.", "BoltzTraP2, band interpolation and Boltzmann transport, 2 runs (6 atoms): 31 s (15 bands, 216 irreducible k-points) and 33 s (16 bands, 516 irreducible k-points) on 4 vCPUs (Intel Xeon).", "Together these used 22 vCPU-minutes."]}}